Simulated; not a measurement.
{"formula": "UMoC2", "space_group": "Pnma", "property": "orbital make-up of the electronic states", "method": {"name": "r²SCAN, with Löwdin's projections of the states", "program": "our DFT code", "known_error": "In our tests on 61 crystals, our DFT code and VASP agreed within 0.05 eV on a centre and 1 point on a share nine times in ten, but another choice of orbitals often changes a share by 10 to 60% of itself, and typically moves a centre by 0.1 eV, or by 0.3 for an early metal's d and 0.7 for a metal's p."}, "notes": ["Our DFT code projects the states on free atoms' orbitals, made orthogonal by Löwdin's method, and our own script averages over energy, so counts and shares are approximate.", "A shell's centre is the mean energy of the middle 80% of its filled states, over all its element's atoms, and its marks are the means around their 10% and 90% points. Its count includes its share of the bonds, so a formally empty shell has one too.", "Energies are from the Fermi level, and states are counted down to −12 eV, or −17 for U 6d, Mo 4d and C 2p. A shell may have gaps between its marks, so its centre is a mean and needn't be a level. Weight in a distant band can pull a mark far out, and the centre too.", "In reality the 5f states of U are much changed by spin–orbit coupling and by correlation, which are left out, so their figures are only a rough guide.", "Densities of states are of both spins, and are converged to about 5%, except beside narrow peaks and in dips. Those at the Fermi level are averaged over about 0.1 eV, so beside a steep edge they take in its tail.", "The rest of the states lies in shells that aren't named, such as most elements' outer s, or in no orbital, as between the atoms. Most metals' empty p shells aren't projected on, so their neighbours' counts and shares take in part of that weight.", "The d shell of U is wide enough to take in part of the neighbours' states, so its weight in the filled states and at the Fermi level can be too high.", "The remaining notes are on the crystal's structure and ground state.", "A partly filled 5f shell has several states in r²SCAN, and a calculation can end in one that is up to 0.1 eV per atom above the lowest, with another gap and another ranking of the magnetic orders. In our tests, r²SCAN's volumes for metals with moments on uranium ran from 4% too small to 7% too large. In our tests against measurement, r²SCAN bound uranium's carbides too weakly, by 0.05 to 0.3 eV per atom, and most where they have least carbon.", "DFT can miss strong correlation in the 5f bands of uranium, so the real states at the Fermi level may be quite different.", "r²SCAN can give a metal moments that are too large, or that the real one lacks, and can choose the wrong order."], "caution": "The crystal's structure or ground state is in some doubt; see the notes after the results.", "structure": {"cell": {"a": 5.689, "b": 3.248, "c": 10.977}, "sites": [["U", "4c", 0.0791, 0.25, 0.1421], ["Mo", "4c", 0.4217, 0.25, 0.8986], ["C", "4c", 0.1656, 0.25, 0.7549], ["C", "4c", 0.2474, 0.25, 0.4915]], "relaxed_in": "r²SCAN", "starting_structure": "a measured one from the Crystallography Open Database"}, "values": {"filled_shells": {"U 6d": {"electrons_per_atom": 2.7, "centre_eV": null, "lower_mark_eV": null, "upper_mark_eV": -1.1}, "U 5f": {"electrons_per_atom": 2.7, "centre_eV": -1.23, "lower_mark_eV": -4.1, "upper_mark_eV": -0.2}, "Mo 4d": {"electrons_per_atom": 4.8, "centre_eV": -3.42, "lower_mark_eV": null, "upper_mark_eV": -0.8}, "C 2p": {"electrons_per_atom": 3.0, "centre_eV": -3.47, "lower_mark_eV": -5.3, "upper_mark_eV": -1.4}}, "states_at_the_fermi_level_per_eV_per_atom": 0.61, "mean_states_per_eV_per_atom_in_ranges_from_the_fermi_level": {"−1.5 to 0 eV": 0.65, "−0.3 to 0 eV": 0.68, "0 to 0.3 eV": 0.56, "0 to 1.5 eV": 1.25}, "shares_at_the_fermi_level_percent": {"U 5f": 64, "Mo 4d": 20, "C 2p": 8, "U 6d": 6, "the rest": 2}, "states_at_the_fermi_level_per_eV_per_atom_of_its_element": {"U 6d": 0.15, "U 5f": 1.56, "Mo 4d": 0.49, "C 2p": 0.099}}, "ground_state": {"method": "r²SCAN", "program": "our DFT code", "energy_above_hull_meV_per_atom": 0, "magnetic_order": "antiferromagnetic"}, "notes_on_the_results": {"notes": ["Part of U 6d lies far down, among the s bands, which pull its lower mark down to −10.9 eV, and can pull its centre too, which comes out at −4.56 eV, so neither is given as a value.", "Part of Mo 4d lies far down, among the s bands, which pull its lower mark down to −7.9 eV, so that isn't given as a value.", "Within 1.5 eV of the Fermi level the density of states, per eV and atom and averaged over about 0.1 eV, is highest (1.98) at the upper end of that range. Within 1.5 eV of the Fermi level it is lowest (0.40) at −0.80 eV.", "The remaining notes are on the crystal's structure and ground state.", "The ground state's moments on uranium are the spins alone, without the orbital moments that spin–orbit coupling brings. The real moments on uranium, and their order, may be quite different, and in many such metals they vanish.", "Spin–orbit coupling takes the ground state's density of states at the Fermi level from 0.61 to 0.76 per eV per atom."]}, "run_times": {"this_property": ["Our DFT code, r²SCAN single point with density of states (32 atoms, 176 k-points, 840-point k-mesh for the density of states, spin-polarised): 5.4 min on 16 vCPUs (AMD EPYC)."]}}